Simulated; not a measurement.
{"formula": "CaCr2HfO6", "space_group": "R3", "property": "band gap", "method": {"name": "HSE06, without phonons or spin–orbit coupling, but for the values that name the coupling", "program": "dft", "known_error": "In our tests on 44 magnetic insulators of 3d metals, HSE06 missed the measured gap, mostly an edge of absorption, by 0.7 eV on average, and was usually too wide."}, "notes": ["Whether the gap is direct is judged in the zone of the magnetic cell, which is twice as large as the crystal's primitive cell and folds its bands.", "Excitations within a partly filled d shell can absorb light far below this gap.", "That is with the moments along c, and is only an estimate, since a magnet's band edges may be other states in the two methods.", "The remaining notes are on the crystal's structure and ground state.", "r²SCAN+U can choose the wrong magnetic order, or give one to a crystal that really has none."], "values": {"band_gap_eV": 4.59, "gap_type": "indirect", "least_direct_gap_eV": 4.66, "band_gap_with_spin_orbit_eV": 4.58, "sizes_of_the_largest_moments_within_atomic_spheres_μB": {"Cr": 2.46}}, "structure": {"cell": {"a": 5.291, "c": 13.713}, "sites": [["Ca", "3a", 0, 0, 0], ["Cr", "3a", 0, 0, 0.2236], ["Cr", "3a", 0, 0, 0.7259], ["Hf", "3a", 0, 0, 0.5165], ["O", "9b", 0.0395, 0.3412, 0.8017], ["O", "9b", 0.0905, 0.7349, 0.2955]], "relaxed_in": "r²SCAN+U (U = 1 eV on Cr)", "starting_structure": "a calculated one from the Alexandria database"}, "ground_state": {"method": "r²SCAN+U", "program": "dft", "energy_above_hull_meV_per_atom": 69, "band_gap_eV": 3.1, "band_gap_with_spin_orbit_eV": 3.08, "magnetic_order": "antiferromagnetic"}, "notes_on_the_results": {"notes": ["The gap with spin–orbit coupling is HSE06's, less the 0.01 eV that the coupling takes from the gap in r²SCAN+U on this structure."]}, "run_times": {"this_property": ["HSE06 single point with band energies (20 atoms, 32 k-points, bands at 1 k-point, spin-polarised): 66 s on 16 vCPUs (AMD EPYC)."]}}